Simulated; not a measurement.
{"formula": "Li5NI2", "space_group": "Immm", "property": "effective masses", "method": {"name": "r²SCAN without spin–orbit coupling or phonons, as the bare bands' conductivity masses, averaged over each edge's carriers at 300 K", "program": "The DFT code and BoltzTraP2 26.3.1", "known_error": "We have no test on bands as narrow as its holes', whose masses depend strongly on the functional, and whose real carriers often hop as small polarons, while in our tests the electrons' masses of 12 semiconductors were 8% off HSE06's."}, "notes": ["A carrier's mass is the harmonic mean over directions.", "The distance to the next band is the least at one k-point, among the states within 0.1 eV of the edge.", "Values are capped at 50 mₑ. A heavier mass is only rough, and the interpolation's noise can make it far too light.", "Coordinates of k are in the reciprocal axes of the conventional cell.", "The remaining notes are on the crystal's structure and ground state.", "The gap in r²SCAN is typically 20 to 30% too narrow, by our tests."], "caution": "Some of these results are doubtful; see the notes after them.", "structure": {"cell": {"a": 4.075, "b": 6.454, "c": 12.388}, "sites": [["Li", "2a", 0, 0, 0], ["Li", "8l", 0, 0.2963, 0.3881], ["N", "2b", 0, 0.5, 0.5], ["I", "4j", 0.5, 0, 0.3297]], "relaxed_in": "r²SCAN", "starting_structure": "a calculated one, made by putting other elements into a structure from the Materials Project or the Crystallography Open Database and relaxing it with the learned potential PET-OMat"}, "values": {"electron_mass_mₑ": 0.44, "electron_masses_by_direction_mₑ": {"along c": 0.43, "along a": 0.44, "along b": 0.45}, "electron_density_of_states_mass_mₑ": 0.75, "effective_density_of_conduction_states_at_300_K_per_cm3": 1.6e+19, "conduction_bottom_at": "zone-boundary point k = (0.5, 0, 0.5)", "distance_to_the_next_conduction_band_eV": 1.12, "hole_mass_mₑ": 6.0, "hole_masses_by_direction_mₑ": {"along a": 3.2, "along c": 6.0, "along b": "over 50"}, "hole_density_of_states_mass_mₑ": 9.9, "effective_density_of_valence_states_at_300_K_per_cm3": 7.8e+20, "valence_top_at": "near k = (0.47, 0.02, 0)", "distance_to_the_next_valence_band_eV": 0.05}, "ground_state": {"method": "r²SCAN", "program": "dft", "energy_above_hull_meV_per_atom": 0, "magnetic_order": "none"}, "notes_on_the_results": {"notes": ["Holes, whose edge lies at a point near k = (0.47, 0.02, 0): 3.20 mₑ along a, 5.97 along c and 63 along b, with a harmonic mean of 6.05. Their density-of-states mass, with all bands and valleys, is 9.90 mₑ. At the edge's own wavevector, the next band lies 0.10 eV lower. Among the states within 0.1 eV of the edge, that vertical distance falls to about 0.05 eV.", "HSE06 puts the conduction bottom at Γ, so the electrons' masses may differ from these.", "The remaining notes are on the crystal's structure and ground state.", "The competing phase LiI in space group P6_3mc has its ions in tetrahedra, and isn't the usual form, which is rock salt."]}, "run_times": {"this_property": ["r²SCAN single point with band energies, 3 runs (8 atoms, 72 k-points): from 4 s (bands at 1 k-point) to 8 s (bands at 79 k-points) on 4 vCPUs, summing to 18 s.", "r²SCAN single point with band energies, 4 runs (8 atoms, 72 k-points): from 4 s (bands at 268 k-points) to 8 s (bands at 320 k-points) on 16 vCPUs, summing to 23 s.", "BoltzTraP2, band interpolation and Boltzmann transport (8 atoms, 4 bands, 583 irreducible k-points): 24 s on 4 vCPUs (AMD EPYC).", "Together these used 8.9 vCPU-minutes."]}}